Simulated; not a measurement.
{"step": "MoCp(CO)2(NO)* → MoCp(CO)(NO)* + CO*", "covered_by": "CO*, 16 in the cell, or 9.1 a nm²", "abbreviations": {"Cp": "cyclopentadienyl, C5H5"}, "face": "Mo(110)", "about": "Part of a network of reactions for the thermal atomic layer deposition of Mo on itself. The slab was cut from the crystal at rev-vdW-DF2's lattice (a = 3.149 Å), and is 6.7 Å thick, with its lowest 50% of atoms held. In rev-vdW-DF2's tests of this slab with Cl, CO and an adatom, a finer k-mesh than the energies' moved an energy of adsorption by up to 0.03 eV (1.5%), a wider cell (where the site was the same) by 0.02 eV (0.8%), and more held layers by 0.02 eV (0.9%), where the percentages are of those energies' mean size. ", "method": "Plane-wave PAW DFT in our DFT code. rev-vdW-DF2 made the structures and vibrations, from starts that learned potentials proposed, and r²SCAN+rVV10, optB88-vdW and RPBE are single points on those structures. optB88-vdW is close kin to rev-vdW-DF2, so their agreement shows little. RPBE has no dispersion, so it binds large fragments too weakly, to the slab and to each other. A star marks what is adsorbed. Energies are electronic, with no zero-point energy unless they say so. PET-MAD ran with D3 dispersion. The slab is Mo100, with its lowest 50 atoms held, in a cell of 1.75 nm² by 25 Å, with a dipole correction. Its k-mesh is 2×2 shifted for structures and 3×3 for energies, which are extrapolated from a Gaussian smearing of 0.2 eV. Each energy had a search for lower electronic states. rev-vdW-DF2's also tested for a magnet, and the other methods have spin only where it found one. In a bond or a structure the slab's atoms are marked (s) and the layer's (l), and z is from the slab's highest atom under the layer alone. Atoms count as bonded within 1.22 times the sum of their covalent radii plus 0.1 Å, and hollows of different stacking aren't told apart. Wavenumbers are with the slab held still, so by the reduced mass the stretch of a bond to one of its atoms is too low, by up to about half where that atom is much the lighter. The layer is held still too, so the stretch of a heavy atom's bond to one of its light atoms can be several times too low. The layer's copies are spectators, and whatever the equation names is added to them. Every structure has that same count, which stay whole on the slab but are arranged anew, and its energy is taken against the layer alone, as its own search arranged it, which needn't be the lowest way. What is added can squeeze the spectators into the rest of a small cell, which can cost more than on a wide face at this coverage. Only a metal atom that is added, bare or in a complex, may bond to spectators, and not if one of its ligands is their like. Any other bond to one counts as another species, and so as another step. Whether such a layer would form, or last at a process's temperature, isn't tested here. Each reactant and product is at its lowest found, in a cell of its own with the whole layer. But MoCp(CO)2(NO)* was sought by landing the free molecule, so a lower form may lie behind a barrier. A path may pass through such a form, and the values still count from the given one.", "the_layer_alone_in_rev-vdW-DF2": {"copies_by_their_bonds": {"C to 1 Mo": 5, "C to 3 Mo": 4, "C to 2 Mo": 3, "C to 2 Mo; O to 1 Mo": 2, "C to 3 Mo; O to 1 Mo": 1, "C to 4 Mo; O to 2 Mo": 1}}, "search": "The learned potential PET-MAD began 18 scans and 40 guesses with the bonds half made, tried tops in 112 further arrangements of the spectators, and refined the lowest. DFT tried 2 of its lowest paths, and a lower one may exist. Moves between sites, of the spectators too, are taken to be faster than the step.", "known_errors": ["Against 15 barriers of small molecules on Ru, Rh, Ir and NiAl, derived from measurements (three are those of functionals that match molecular beams, one of them RPBE), the mean absolute error was 0.41 eV (46% of the mean size) in rev-vdW-DF2, 0.50 (55%) in r²SCAN+rVV10, 0.35 (39%) in optB88-vdW and 0.16 (18%) in RPBE. On average rev-vdW-DF2 put the 7 from the gas 0.56 eV (77%) too low, the 5 splittings on the surface 0.29 eV (31%) too low and the 3 recombinations 0.28 eV (22%) too high. In rev-vdW-DF2, 29 differences between them of over 0.2 eV (0.87 on average) were 58% off, and 86% had the right sign. So rev-vdW-DF2 missed our pass mark (0.2 eV and 25%, with differences under 50% off and 85% right in sign). RPBE met it. Trends between faces are barely tested. No measured case had a halogen, a precursor or a large ligand, or was on Mo or a silicide.", "In all 26 whole reactions that were checked against tabulated enthalpies (of metal halides, carbonyls and RuO₄), all four methods put the way from the gaseous precursor to the film too far uphill, by a mean 1.6 to 1.9 eV a molecule (47% to 57% of the mean size). Their spread doesn't show this error, and how it's shared among the steps is unknown.", "That check is of clean faces. Among spectators only two values were checked, water's binding among O on Ru and CO's barrier to burning among O on Rh (with 0.44 of a layer, against the measured 0.5), and the mean absolute error was 0.18 eV (20% of the mean size) in rev-vdW-DF2, 0.33 (37%) in r²SCAN+rVV10, 0.18 (21%) in optB88-vdW and 0.27 (30%) in RPBE. These are too few for a pass.", "A lower arrangement may exist. A fragment that is no step's reactant has seldom had such a start.", "Of 161 random states and tops on covered faces, a search twice as long from another seed found one lower by over 0.1 eV for 29 (18%), by 1.12 eV at most, and only a higher one for 25. It found one for 1 of the 2 that had none.", "In 14 random cases with no spin in the narrower cells, VASP's r²SCAN+rVV10 gave the saddles' heights over their two ends within 0.008 eV of this program's on average (1.0% of their mean size), and 0.04 eV at worst."], "outcome": "The top is a saddle that was converged on DFT's forces, with a negative curvature along its mode. DFT relaxations from its two sides gave the structures before and after it. Those could stop at 0.05 eV/Å, so either may be a shelf and no true minimum.", "top_above_the_reactants_eV": {"covered": {"rev-vdW-DF2": 1.46, "r²SCAN+rVV10": 1.43, "optB88-vdW": 1.61, "RPBE": 1.71, "range": "0.28 eV, 18% of their mean size (0.18 eV without RPBE)"}, "clean": {"rev-vdW-DF2": 0.55, "r²SCAN+rVV10": 0.54, "optB88-vdW": 0.53, "RPBE": 0.59}}, "top_above_the_free_molecule_eV": {"covered": {"rev-vdW-DF2": -3.55, "r²SCAN+rVV10": -4.18, "optB88-vdW": -3.34, "RPBE": 0.31, "range": "4.49 eV, 158% of their mean size (0.84 eV without RPBE)", "signs": "differ, but only by RPBE's"}, "clean": {"rev-vdW-DF2": -5.59, "r²SCAN+rVV10": -6.23, "optB88-vdW": -5.42, "RPBE": -2.91}}, "rise_of_the_top_from_the_clean_face_eV": {"rev-vdW-DF2": 2.04, "r²SCAN+rVV10": 2.05, "optB88-vdW": 2.09, "RPBE": 3.22, "range": "1.18 eV, 50% of their mean size (0.05 eV without RPBE)", "signs": "agree"}, "rates": {"about": "By transition-state theory, at kT/h over the highest in free energy of the top and the two sides, with no tunnelling, diffusion or count of equivalent paths. Where two fragments meet, a constant is per site, and is to be multiplied by both coverages. The adsorbate's atoms vibrate harmonically on a rigid slab, with imaginary modes and those under 50 cm⁻¹ raised to that, which understates the entropy of what is loosely bound. They leave out the layer's own vibrations and the entropy of its arrangements. The products apart have no energy here, so no rise to them is counted.", "°C": [200, 300, 400], "forward": {"rev-vdW-DF2_zero_point_change_to_the_top_eV": -0.05, "rev-vdW-DF2_prefactor_over_the_top_at_300_°C_per_s": "2.5e+13", "log10_rate_constant_per_s": {"rev-vdW-DF2": [-1.7, 1.0, 2.9], "r²SCAN+rVV10": [-1.4, 1.3, 3.1], "optB88-vdW": [-3.3, -0.3, 1.8], "RPBE": [-4.4, -1.2, 1.0], "range": [3.0, 2.5, 2.1], "range_without_RPBE": [1.9, 1.6, 1.3]}}, "from_the_gas": {"about": "Of an ideal gas that is trapped at every collision, and then either leaves or takes this step, on 15 sites a nm². It assumes a free way to where the path begins, which may be a ready hole in the layer, so the real chance may be orders of magnitude lower.", "collisions_per_site_and_s_at_10_Pa": [5100.0, 4700.0, 4300.0], "log10_chance_per_collision_if_the_way_in_is_free": {"rev-vdW-DF2": [0.0, 0.0, 0.0], "r²SCAN+rVV10": [0.0, 0.0, 0.0], "optB88-vdW": [0.0, 0.0, 0.0], "RPBE": [-11.4, -10.8, -10.4], "range": [11.4, 10.8, 10.4], "range_without_RPBE": [0.0, 0.0, 0.0]}}}, "in_rev-vdW-DF2": {"apart": {"MoCp(CO)2(NO)*": "Mo to 3 Mo; C to 3 Mo (×2); O to 1 Mo; O to 2 Mo (×2); N to 3 Mo"}, "along_the_path": {"before": {"eV_against_the_top_on_the_structures_mesh": -0.41, "parting_Mo1–O13_Å": 2.22, "bonded": "Mo to 3 Mo; C to 3 Mo (×2); O to 1 Mo; O to 2 Mo (×2); N to 3 Mo"}, "top": {"eV_against_the_top_on_the_structures_mesh": 0.0, "parting_Mo1–O13_Å": 2.94, "bonded": "Mo to 3 Mo; C to 3 Mo (×2); O to 1 Mo; O to 2 Mo (×2); N to 3 Mo"}, "after": {"eV_against_the_top_on_the_structures_mesh": -0.16, "parting_Mo1–O13_Å": 3.79, "bonded": "Mo to 3 Mo; C to 3 Mo (×2); O to 2 Mo (×2); N to 3 Mo"}}, "at_the_top": {"bonds_to_the_slab_Å": {"Mo1–Mo(s)": [2.75, 2.82, 2.92], "C12–Mo(s)": [2.0, 2.21, 2.5], "O13–Mo(s)": [2.38], "C14–Mo(s)": [2.21, 2.31, 2.36], "O15–Mo(s)": [2.16, 2.35], "N16–Mo(s)": [2.09, 2.15, 2.33], "O17–Mo(s)": [2.1, 2.37]}, "own_bonds_Å": {"Mo1–C2": 2.36, "Mo1–C4": 2.37, "C2–C4": 1.42, "Mo1–C6": 2.35, "C4–C6": 1.43, "Mo1–C8": 2.35, "C6–C8": 1.42, "Mo1–C10": 2.34, "C2–C10": 1.43, "C8–C10": 1.43, "C12–O13": 1.25, "Mo1–C14": 1.97, "C14–O15": 1.32, "Mo1–N16": 2.01, "N16–O17": 1.42}, "bader_charge_e": -2.22, "bader_charges_e": {"Mo1": 1.24, "C2": -0.1, "C4": -0.12, "C6": -0.13, "C8": -0.09, "C10": -0.12, "C12": 0.16, "O13": -1.11, "C14": -0.1, "O15": -1.07, "N16": -0.75, "O17": -0.64}, "work_function_eV": {"the_layer_alone": 6.41, "with_it": 5.86}, "wavenumbers_cm-1": "133i 63 72 92 122 136 142 162 231 238 248 303 314 326 342 363 382 394 418 473 477 500 516 567 579 585 817 818 819 834 855 867 933 943 998 1005 1050 1056 1111 1205 1249 1338 1352 1411 1418 1426 3138 3144 3151 3154 3167", "to_the_nearest_spectators_Å": ["H11–O(l) 2.28", "O15–C(l) 2.80", "O17–C(l) 2.80"], "structure_Å": "Mo1 0.00 0.00 2.08; C2 -0.91 -0.89 4.07; H3 -1.62 -1.71 4.02; C4 0.50 -1.01 4.16; H5 1.06 -1.94 4.19; C6 1.05 0.31 4.16; H7 2.11 0.56 4.21; C8 -0.02 1.24 4.07; H9 0.07 2.32 4.05; C10 -1.24 0.50 4.00; H11 -2.24 0.92 3.90; C12 3.07 -0.26 1.30; O13 2.71 -1.12 2.13; C14 -0.21 1.81 1.34; O15 -0.64 3.04 1.58; N16 -1.66 -0.68 1.18; O17 -3.05 -0.62 1.52; Mo(s) -0.43 -1.80 -0.18; Mo(s) -1.35 0.80 -0.27; Mo(s) 1.36 0.87 -0.14; Mo(s) 2.22 -1.74 -0.11; Mo(s) 4.04 0.74 -0.12; Mo(s) 0.47 3.36 -0.24; Mo(s) -2.21 3.38 -0.13; Mo(s) -3.17 -1.77 -0.24; Mo(s) -4.07 0.75 -0.12; O(l) -3.39 2.39 2.59; C(l) -1.29 5.76 1.66; C(l) -5.76 0.08 1.56"}}, "doubts": ["The barrier to getting through the layer from the gas has no estimate here, and may be what limits this step.", "Some of these results are doubtful; see the notes after them."], "notes_on_the_results": {"doubts": ["In rev-vdW-DF2 1 of 4 starts of MoCp(CO)2(NO)* didn't stay as they were. The lowest of those became MoCpN(CO)2* + O*, 2.88 eV below the given state, which may be short-lived.", "In rev-vdW-DF2 2 of 4 starts of MoCp(CO)2(NO)* on the clean face didn't stay as they were. The lowest of those became MoCpN(CO)2* + O*, 3.82 eV below the given state, which may be short-lived.", "On PET-MAD 39 of 112 starts of MoCp(CO)2(NO)* on the clean face broke up, so it may split as it lands. Its state is only the lowest that stayed whole."]}, "run_times": ["a search for a fragment's layers with the learned potential PET-MAD (166 atoms): 9,360 s on 16 vCPUs (AMD EPYC).", "anneals by molecular dynamics, and relaxations with a learned potential, and not DFT (132 atoms): 78 s on one shared H100.", "relaxations with a learned potential, and not DFT (132 atoms): 2 s on one shared H100.", "rev-vdW-DF2 relaxation of a slab in our DFT code, 4 runs (132 atoms): 332 to 587 s each on 16 vCPUs (AMD EPYC, Intel Xeon).", "rev-vdW-DF2 single point on a slab in our DFT code, with a search for lower electronic states, 3 runs (132 atoms): 94 to 720 s each on 16 vCPUs (AMD EPYC).", "a search for a fragment's poses with the learned potential PET-MAD (117 atoms): 1,291 s on 16 vCPUs (AMD EPYC).", "a search for a step's saddles with the learned potential PET-MAD, 2 runs (117 to 149 atoms): 1,773 to 4,509 s each on 16 vCPUs (AMD EPYC).", "a search for a fragment's poses among spectators with the learned potential PET-MAD (149 atoms): 2,604 s on 16 vCPUs (Intel Xeon).", "rev-vdW-DF2 search for a saddle and its ends in our DFT code, with the learned potential PET-MAD choosing the steps (149 atoms): 2,824 s on 16 vCPUs (AMD EPYC).", "r²SCAN+rVV10 single point on a slab in our DFT code, with a search for lower electronic states, 2 runs (132 to 149 atoms): 343 to 402 s each on 16 vCPUs (AMD EPYC).", "optB88-vdW single point on a slab in our DFT code, with a search for lower electronic states, 2 runs (132 to 149 atoms): 155 to 175 s each on 16 vCPUs (AMD EPYC, Intel Xeon).", "RPBE single point on a slab in our DFT code, with a search for lower electronic states, 2 runs (132 to 149 atoms): 113 to 334 s each on 16 vCPUs (AMD EPYC, Intel Xeon).", "a run of our DFT code that needed more memory (149 atoms): 459 s on 16 vCPUs (Intel Xeon).", "rev-vdW-DF2 single point on a slab in our DFT code, with a search for lower electronic states (149 atoms): 286 s on 32 vCPUs (AMD EPYC).", "rev-vdW-DF2 force constants of an adsorbate by finite differences in our DFT code, 3 runs (149 atoms): 1,164 to 4,895 s each on 16 vCPUs (AMD EPYC, Intel Xeon)."]}